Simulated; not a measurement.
{"material": "NiAl on ZnTe(001)", "family": "semiconductors under one contact", "design": {"semiconductor": "ZnTe", "face": "(001)", "contact": "NiAl"}, "name": "NiAl on ZnTe(001)", "semiconductor": "ZnTe", "semiconductor_face": "(001)", "contact": "NiAl", "contact_structure": "CsCl type", "contact_space_group": "Pm-3m", "spin": "none, so any magnetic order is left out", "terminating_element": null, "segregated_element": null, "method": "Periodic cells of alternating semiconductor and contact, each with two interfaces and its own orientation of the contact, which takes the strain. The learned potential PET-MAD chose each cell's endings and arrangement. Our DFT code then relaxed all but the semiconductor's middle in r²SCAN (PAW, 480 eV). A barrier joins r²SCAN's Fermi level to the bulk's HSE06 band edges through the electrostatic potential in that middle, with spin–orbit coupling in the valence edge. It and the interface energy are means of the cell's two interfaces. The interface energy is against the bulk semiconductor and the strained contact, whose strain energy is the learned potential's, at the chemical potentials given, which are in the middle of any range that is left free, and against the pure element for any added atoms. That with no reservoir has each cell at the potentials that favour it least, of those that the two crystals allow. A relaxation has settled once its forces are under 0.12 eV/Å and the next step promises under 0.03 eV, or once they are under 0.35 eV/Å and two steps have gained under 0.03 eV.", "check_against_measurements": {"summary": "The calculated electron barriers were compared with 84 published values, for cleanly laid metals and a few silicides on 16 semiconductors, and their difference between two semiconductors under one contact was 0.42 eV off (root mean square), or 0.38 eV without two partly finished cases. Diamond, SiC, GaN and ZnO were then set aside, as their barriers had been 0.6 to 1.2 eV off in separate checks of changing the contact, and on the other eleven it was 0.30 eV off, against 0.58 eV for predicting none, with barriers that were 0.16 eV too low on average, and nearly 0.4 eV on ZnS, ZnTe and CdTe. The difference between two contacts on one III–V crystal was worse than predicting none, and so was that between two nitrides or other such compounds on Si or Ge. On Ge, counting a later comparison, six of the seven contacts that were calculated under 0.35 eV measure 0.49 to 0.60. The ordered alloys, InAs, GaSb, AlSb, AlP, BP, BAs, BeTe, CdSe, the polar faces of CdS, compound contacts on any of these but Si and Ge, hole barriers, interface energies and the effect of changing the face are unchecked.", "properties": {"electron barrier": {"bar": "missed, with an error in a change of 0.42 eV, against a bar of 0.40 and 1.50 for predicting no change, once two partly finished cases are counted", "least_change_taken_as_resolved": "0.45 eV"}}, "failed": {"a barrier's change between two contacts on one III–V crystal": "an error in a change of 0.22 eV, against a bar of 0.40 and 0.17 for predicting no change", "a barrier's change between two nitrides or other such compounds on Si or Ge": "an error in a change of 0.36 eV, against a bar of 0.40 and 0.26 for predicting no change"}}, "notes": ["with one cell, the barrier is that of the arrangement found, and another search could give a different one", "every interface is clean and at 0 K; the search lets the outer 3 to 4 Å of each crystal mix, which for a reactive metal can take up most or all of the contact, as that may be only 11 Å thick", "the search is short and can miss the lowest arrangement, and the barriers have no image lowering or band bending", "the k-mesh is shifted to leave out the zone's centre, so states at a band's very edge aren't sampled; a negative barrier means that the Fermi level lies in the band, and its size is rough", "VASP supplied the band edges' small steps from the k-mesh to the true extrema, and the spin–orbit shift"], "caution": "Some of these results are doubtful; see the notes after them.", "electron_barrier_eV": 1.29, "hole_barrier_eV": 0.67, "hse06_band_gap_eV": 1.96, "interface_energy_J_per_m2": 1.35, "interface_energy_with_no_reservoir_J_per_m2": 2.02, "values_are": "means over the cells", "cells_without_a_result": 0, "barrier_standard_error_eV": 0.17, "barrier_standard_error_is": "from the difference between a cell's two interfaces", "chemical_potentials_against_the_elements_eV": {"Zn": -0.57, "Te": -0.57, "Ni": -0.68, "Al": -0.68}, "cells": [{"contact_face": "(100)", "contact_strains_percent": [0.7, 0.7], "area_angstrom2": 74.8, "formula": "Al43Ni38Te37Zn32", "electron_barrier_eV": 1.29, "hole_barrier_eV": 0.67, "interface_energy_J_per_m2": 1.35, "rough_electron_barriers_at_the_semiconductors_upper_and_lower_faces_from_the_field_in_its_middle_eV": [1.11, 1.46], "k_mesh": [4, 4, 1], "largest_force_eV_per_angstrom": 0.047, "relaxation_settled": true, "thickest_mixed_layer_angstrom": 0.0, "contact_atoms": 81, "contact_atoms_over_3.6_angstrom_from_the_semiconductors": 59, "structure_from_the_learned_potential": {"lattice_angstrom": [[8.647, 0.0, 0.0], [0.0, 8.647, 0.0], [0.431, -3.905, 40.684]], "species": ["Al", "Al", "Al", "Al", "Al", "Al", "Al", "Al", "Al", "Ni", "Ni", "Ni", "Ni", "Ni", "Ni", "Ni", "Ni", "Ni", "Al", "Al", "Al", "Al", "Al", "Al", "Al", "Al", "Al", "Ni", "Ni", "Te", "Te", "Te", "Te", "Zn", "Zn", "Zn", "Zn", "Te", "Te", "Te", "Te", "Zn", "Zn", "Zn", "Zn", "Te", "Te", "Te", "Te", "Zn", "Zn", "Zn", "Zn", "Te", "Te", "Te", "Te", "Zn", "Zn", "Zn", "Zn", "Te", "Te", "Te", "Te", "Zn", "Zn", "Zn", "Zn", "Te", "Te", "Te", "Te", "Zn", "Zn", "Zn", "Zn", "Te", "Te", "Te", "Te", "Zn", "Zn", "Zn", "Zn", "Te", "Te", "Te", "Te", "Zn", "Zn", "Zn", "Zn", "Te", "Te", "Te", "Te", "Te", "Al", "Al", "Al", "Al", "Al", "Al", "Al", "Ni", "Ni", "Ni", "Ni", "Ni", "Ni", "Ni", "Ni", "Ni", "Al", "Al", "Al", "Al", "Al", "Al", "Al", "Al", "Al", "Ni", "Ni", "Ni", "Ni", "Ni", "Ni", "Ni", "Ni", "Ni", "Al", "Al", "Al", "Al", "Al", "Al", "Al", "Al", "Al", "Ni", "Ni", "Ni", "Ni", "Ni", "Ni", "Ni", "Ni", "Ni"], "cartesian_positions_angstrom": [[6.496, 8.241, -18.366], [6.496, 5.326, -18.336], [0.749, 5.347, -18.326], [3.592, 5.348, -18.324], [6.496, 2.444, -18.302], [3.589, 2.421, -18.29], [3.585, 8.234, -18.296], [0.752, 2.421, -18.293], [0.757, 8.234, -18.297], [7.936, 6.803, -16.958], [5.054, 6.803, -16.957], [7.981, 3.884, -16.914], [5.009, 3.884, -16.914], [2.17, 3.866, -16.866], [5.034, 1.003, -16.847], [7.956, 1.002, -16.848], [2.17, 6.808, -16.753], [2.171, 0.961, -16.629], [6.494, 8.222, -15.632], [6.496, 5.37, -15.563], [0.725, 5.323, -15.54], [3.616, 5.324, -15.539], [6.496, 2.515, -15.488], [0.717, 2.489, -15.428], [3.624, 2.49, -15.427], [0.642, 8.161, -15.364], [3.703, 8.162, -15.365], [7.88, 4.026, -14.196], [5.107, 4.026, -14.198], [0.033, 6.361, -13.023], [4.3, 6.361, -13.024], [0.098, 1.906, -12.871], [4.235, 1.91, -12.871], [6.491, 3.314, -12.3], [2.167, 6.433, -11.434], [2.165, 2.162, -11.293], [6.487, 6.7, -11.301], [6.488, 0.273, -10.034], [6.49, 4.438, -9.951], [2.167, 8.577, -9.884], [2.166, 4.328, -9.866], [8.559, 8.626, -8.444], [4.42, 8.626, -8.443], [4.338, 4.324, -8.365], [-0.008, 4.324, -8.364], [4.336, 6.494, -6.876], [4.329, 2.143, -6.89], [-0.011, 6.495, -6.876], [-0.004, 2.144, -6.89], [6.486, 2.162, -5.35], [6.486, 6.486, -5.35], [2.162, 2.162, -5.35], [2.162, 6.486, -5.35], [6.486, 4.324, -3.822], [6.486, 8.647, -3.822], [2.162, 4.324, -3.822], [2.162, 8.647, -3.822], [0.0, 0.0, -2.293], [0.0, 4.324, -2.293], [4.324, 0.0, -2.293], [4.324, 4.324, -2.293], [0.0, 2.162, -0.764], [0.0, 6.486, -0.764], [4.324, 2.162, -0.764], [4.324, 6.486, -0.764], [2.162, 6.486, 0.764], [2.162, 2.162, 0.764], [6.486, 6.486, 0.764], [6.486, 2.162, 0.764], [2.162, 8.647, 2.293], [2.162, 4.324, 2.293], [6.486, 8.647, 2.293], [6.486, 4.324, 2.293], [4.324, 4.324, 3.822], [4.324, 0.0, 3.822], [8.647, 4.324, 3.822], [8.647, 0.0, 3.822], [4.324, 6.486, 5.35], [4.324, 2.162, 5.35], [8.647, 6.486, 5.35], [8.647, 2.162, 5.35], [6.493, 2.188, 6.86], [6.492, 6.458, 6.86], [2.155, 2.187, 6.858], [2.155, 6.46, 6.858], [2.165, 8.647, 8.335], [6.508, 8.646, 8.338], [2.084, 4.322, 8.47], [6.489, 4.322, 8.474], [4.319, 8.649, 9.82], [0.023, -0.001, 9.829], [4.258, 4.323, 9.938], [8.608, 4.32, 10.103], [4.509, 6.547, 11.35], [4.518, 2.103, 11.354], [8.633, 6.644, 11.519], [8.635, 1.998, 11.521], [6.972, 4.317, 13.725], [6.978, 7.229, 13.81], [6.978, 1.405, 13.812], [3.998, 1.492, 13.85], [3.998, 7.143, 13.85], [1.169, 1.534, 13.909], [1.169, 7.096, 13.909], [3.909, 4.315, 14.01], [5.485, -0.006, 15.078], [2.589, 8.639, 15.116], [8.391, 8.639, 15.221], [5.485, 2.828, 15.287], [5.485, 5.802, 15.284], [2.621, 2.847, 15.32], [2.622, 5.784, 15.319], [8.333, 2.817, 15.372], [8.332, 5.814, 15.371], [1.164, 4.315, 16.649], [4.052, 1.409, 16.69], [4.052, 7.223, 16.688], [6.916, 1.4, 16.713], [6.916, 7.232, 16.71], [1.16, 1.424, 16.713], [1.162, 7.208, 16.71], [4.049, 4.314, 16.743], [6.912, 4.314, 16.76], [2.601, 2.861, 18.116], [2.612, 8.639, 18.109], [2.601, 5.766, 18.108], [8.366, 2.874, 18.138], [8.367, 8.638, 18.126], [8.366, 5.755, 18.128], [5.485, 2.854, 18.131], [5.476, 8.638, 18.125], [5.486, 5.776, 18.121], [4.043, 4.318, 19.533], [4.037, 1.425, 19.546], [4.038, 7.2, 19.54], [1.166, 4.318, 19.525], [1.168, 1.425, 19.543], [1.167, 7.201, 19.537], [6.922, 4.32, 19.547], [6.926, 1.426, 19.551], [6.926, 7.199, 19.55], [2.602, 2.887, 20.954], [2.602, 8.621, 20.979], [2.602, 5.75, 20.944], [8.383, 2.877, 20.946], [8.376, 8.625, 20.965], [8.387, 5.764, 20.954], [5.469, 2.876, 20.951], [5.476, 8.624, 20.975], [5.465, 5.766, 20.961]]}, "structure_relaxed_in_r2scan": {"lattice_angstrom": [[8.647, 0.0, 0.0], [0.0, 8.647, 0.0], [0.437, -3.895, 40.698]], "species": ["Al", "Al", "Al", "Al", "Al", "Al", "Al", "Al", "Al", "Ni", "Ni", "Ni", "Ni", "Ni", "Ni", "Ni", "Ni", "Ni", "Al", "Al", "Al", "Al", "Al", "Al", "Al", "Al", "Al", "Ni", "Ni", "Te", "Te", "Te", "Te", "Zn", "Zn", "Zn", "Zn", "Te", "Te", "Te", "Te", "Zn", "Zn", "Zn", "Zn", "Te", "Te", "Te", "Te", "Zn", "Zn", "Zn", "Zn", "Te", "Te", "Te", "Te", "Zn", "Zn", "Zn", "Zn", "Te", "Te", "Te", "Te", "Zn", "Zn", "Zn", "Zn", "Te", "Te", "Te", "Te", "Zn", "Zn", "Zn", "Zn", "Te", "Te", "Te", "Te", "Zn", "Zn", "Zn", "Zn", "Te", "Te", "Te", "Te", "Zn", "Zn", "Zn", "Zn", "Te", "Te", "Te", "Te", "Te", "Al", "Al", "Al", "Al", "Al", "Al", "Al", "Ni", "Ni", "Ni", "Ni", "Ni", "Ni", "Ni", "Ni", "Ni", "Al", "Al", "Al", "Al", "Al", "Al", "Al", "Al", "Al", "Ni", "Ni", "Ni", "Ni", "Ni", "Ni", "Ni", "Ni", "Ni", "Al", "Al", "Al", "Al", "Al", "Al", "Al", "Al", "Al", "Ni", "Ni", "Ni", "Ni", "Ni", "Ni", "Ni", "Ni", "Ni"], "cartesian_positions_angstrom": [[6.494, 8.24, -18.369], [6.495, 5.318, -18.34], [0.75, 5.343, -18.324], [3.588, 5.344, -18.317], [6.497, 2.433, -18.308], [3.588, 2.407, -18.28], [3.592, 8.23, -18.298], [0.749, 2.406, -18.287], [0.748, 8.23, -18.302], [7.93, 6.791, -16.964], [5.06, 6.794, -16.957], [7.982, 3.876, -16.939], [5.005, 3.876, -16.93], [2.169, 3.846, -16.85], [5.042, 1.003, -16.839], [7.948, 1.005, -16.84], [2.168, 6.805, -16.795], [2.169, 0.976, -16.677], [6.495, 8.212, -15.645], [6.493, 5.345, -15.578], [0.726, 5.33, -15.556], [3.614, 5.33, -15.553], [6.493, 2.535, -15.503], [0.707, 2.463, -15.424], [3.634, 2.462, -15.42], [0.658, 8.157, -15.417], [3.68, 8.157, -15.419], [7.909, 4.035, -14.203], [5.079, 4.036, -14.201], [0.028, 6.375, -13.032], [4.308, 6.372, -13.027], [0.09, 1.91, -12.859], [4.252, 1.909, -12.856], [6.494, 3.36, -12.334], [2.167, 6.438, -11.434], [2.169, 2.187, -11.296], [6.489, 6.702, -11.298], [6.49, 0.27, -10.008], [6.491, 4.43, -9.948], [2.166, 8.589, -9.885], [2.166, 4.34, -9.847], [8.564, 8.618, -8.444], [4.415, 8.618, -8.444], [4.342, 4.323, -8.368], [-0.01, 4.323, -8.367], [4.336, 6.491, -6.864], [4.33, 2.142, -6.881], [-0.01, 6.492, -6.864], [-0.004, 2.142, -6.88], [6.486, 2.162, -5.35], [6.486, 6.486, -5.35], [2.162, 2.162, -5.35], [2.162, 6.486, -5.35], [6.486, 4.324, -3.822], [6.486, 8.647, -3.822], [2.162, 4.324, -3.822], [2.162, 8.647, -3.822], [0.0, 0.0, -2.293], [0.0, 4.324, -2.293], [4.324, 0.0, -2.293], [4.324, 4.324, -2.293], [0.0, 2.162, -0.764], [0.0, 6.486, -0.764], [4.324, 2.162, -0.764], [4.324, 6.486, -0.764], [2.162, 6.486, 0.764], [2.162, 2.162, 0.764], [6.486, 6.486, 0.764], [6.486, 2.162, 0.764], [2.162, 8.647, 2.293], [2.162, 4.324, 2.293], [6.486, 8.647, 2.293], [6.486, 4.324, 2.293], [4.324, 4.324, 3.822], [4.324, 0.0, 3.822], [8.647, 4.324, 3.822], [8.647, 0.0, 3.822], [4.324, 6.486, 5.35], [4.324, 2.162, 5.35], [8.647, 6.486, 5.35], [8.647, 2.162, 5.35], [6.494, 2.193, 6.875], [6.494, 6.454, 6.875], [2.152, 2.192, 6.866], [2.152, 6.455, 6.866], [2.137, 8.647, 8.323], [6.5, 8.647, 8.336], [2.072, 4.323, 8.463], [6.478, 4.323, 8.479], [4.293, 8.649, 9.794], [0.007, -0.001, 9.847], [4.241, 4.324, 9.952], [8.602, 4.322, 10.11], [4.464, 6.555, 11.323], [4.467, 2.093, 11.326], [8.624, 6.64, 11.546], [8.625, 2.002, 11.548], [7.019, 4.318, 13.767], [6.994, 7.237, 13.85], [6.996, 1.399, 13.85], [4.02, 1.49, 13.845], [4.022, 7.146, 13.845], [1.174, 1.522, 13.936], [1.173, 7.114, 13.935], [3.898, 4.318, 14.039], [5.494, -0.004, 15.101], [2.614, 8.642, 15.128], [8.394, 8.642, 15.256], [5.5, 2.855, 15.263], [5.499, 5.779, 15.264], [2.634, 2.834, 15.334], [2.635, 5.801, 15.334], [8.33, 2.818, 15.394], [8.33, 5.818, 15.392], [1.18, 4.317, 16.653], [4.064, 1.409, 16.683], [4.063, 7.228, 16.679], [6.918, 1.402, 16.724], [6.918, 7.234, 16.721], [1.173, 1.421, 16.715], [1.174, 7.216, 16.712], [4.059, 4.315, 16.751], [6.913, 4.316, 16.769], [2.61, 2.862, 18.098], [2.619, 8.642, 18.102], [2.611, 5.77, 18.084], [8.376, 2.876, 18.129], [8.383, 8.64, 18.129], [8.377, 5.76, 18.117], [5.487, 2.843, 18.122], [5.475, 8.64, 18.125], [5.486, 5.792, 18.106], [4.046, 4.32, 19.539], [4.04, 1.431, 19.55], [4.042, 7.198, 19.542], [1.183, 4.32, 19.527], [1.18, 1.432, 19.55], [1.179, 7.197, 19.541], [6.917, 4.327, 19.543], [6.928, 1.42, 19.557], [6.927, 7.204, 19.553], [2.609, 2.885, 20.99], [2.609, 8.619, 21.003], [2.609, 5.763, 20.973], [8.38, 2.883, 20.95], [8.4, 8.624, 20.986], [8.391, 5.766, 20.955], [5.479, 2.881, 20.968], [5.458, 8.624, 21.014], [5.468, 5.768, 20.976]]}}], "notes_on_the_results": {"notes": ["in cell 1 the two interfaces together are rich in the semiconductor's anions, as the search could choose among a face's endings and add atoms; a real contact with fewer to draw on could have another barrier", "the search could add or remove atoms at the chemical potentials given, as if from a reservoir, and the interface energy includes what that gained; had the two crystals been their only source, with pure elements left over, the same cells would give 2.02 J/m², or less if those elements reacted in turn", "the calculated gap is 0.2 to 0.4 eV narrower than the measured one"]}, "run_times": ["structure search with the learned potential PET-MAD, 4 runs (74 to 150 atoms): 389 to 646 s each on 16 vCPUs (AMD EPYC, Intel Xeon).", "r²SCAN relaxation in our DFT code (150 atoms): 174 s on 16 vCPUs (AMD EPYC).", "r²SCAN single point in our DFT code (150 atoms): 2,219 s on 16 vCPUs (AMD EPYC)."]}